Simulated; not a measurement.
{"capacitor": "A film of tetragonal (P4mm) PbZr₀.₅Ti₀.₅O₃ (001), 11 cation planes thick, ending in PbO, at the polar bulk's lattice, between O-ended IrO₂(101) electrodes", "model": "It's a periodic stack at 0 K, which starts as one domain with abrupt, coherent interfaces, though the search may move their outermost anions. One slab of the electrode joins the film's top to the next image's bottom, which shorts the capacitor. The cell's area is 95.4 Å², each plane has 6 of the film's cations, and the electrodes are strained onto it. The alloy is one ordered arrangement, with the same composition in every layer, so its gap can differ from a random alloy's. All but three planes at each face of the film move sideways as one, so in its middle the octahedra can't tilt, nor the film polarise in its plane.", "method": "Plane-wave PAW DFT in VASP 6.6.1 at 520 eV, with 2 irreducible k-points, Gaussian smearing of 0.15 eV and no spin. For each face the learned potential PET-MAD proposed structures, from a basin-hopping search of the registry and the outermost atoms' places, at one orientation of the electrode. Where it found several low ones, they were ranked by three DFT steps each, in a film of 9 cation planes whose middle was held as in the bulk. The whole stack's atoms and its third cell vector were then relaxed in r²SCAN+rVV10, with PET-MAD proposing the steps. Every other method is a single point on that structure. A barrier is the distance from the Fermi level to the film's band edge, extrapolated to its outermost cations along the straight line of the electrostatic potential at its middle's atoms, whose slope is the field. In a polar (001) fluorite that line is fitted with a tail from each face, which falls to 31% a plane, so its field is the one that the middle would have without the faces' distortions. r²SCAN+rVV10's edges are those of a crystal that repeats the film's middle, on a Γ-centred mesh and without spin–orbit coupling. Each other method's edges are those, moved by its difference from r²SCAN+rVV10 in the bulk. r²SCAN+rVV10, PBEsol, LDA and RPBE, whose gaps are too small, are each self-consistent in the whole stack, as is TASK, whose gap is wider. The values with HSE06's edges keep r²SCAN+rVV10's potential and Fermi level in the stack. HSE06's shift of the bulk's edges is calculated with the PAW file Pb_d, and everything else with Pb_d_GW. The polarisation is the Berry phase of the crystal that repeats the middle, and the displacement field adds the electrons' response to the film's field, by PBEsol's optical permittivity. A layer's offset is null where it lacks a fifth or more of the bulk's anions. A contact is a pair within 1.2 times the sum of its covalent radii, and isn't a bond where anions lie between two metals.", "known_errors": "These ideal interfaces miss our marks against measured ones, which are rough, oxidised and full of defects. Our 52 barriers with HSE06's edges are a mean of 0.6 eV (28%) off, counting three that we couldn't calculate as wholly wrong, and their changes between electrodes 0.47 eV (94%), with 71% of signs right. In GaN the Fermi level always came out too near the valence band, by up to 1.2 eV. In our own tests, HSE06 in the whole stack differed from its edges alone by a mean of 0.15 eV, and by up to 0.7 (25%). An electrode twice as thick moved two stacks' barriers by up to 0.07 eV (3%), and Quantum ESPRESSO matched VASP's PBEsol barriers to a mean of 0.01 eV (under 1%). The barriers' changes on switching also miss our mark. Eight are a mean of 0.7 eV (130%) from measured ones, which is worse than guessing no change. SrRuO₃'s screening length on BaTiO₃ is 2.1 and 3.4 times two measured ones. An electrode twice as thick moved two stacks' changes by 0.05 eV (14 and 10%). Faces of nearly the same energy can have very different barriers, and the search can miss a lower one. Between HfO₂, Hf₀.₅Zr₀.₅O₂ and ZrO₂ on one electrode, beyond the usual shift between those films, 30% of the barriers differed by over 0.25 eV (14% of their mean), and the worst by 2.5 eV, which can reverse the change on switching. So such a difference may come from the face that was found, and not from the film or electrode.", "numerical_checks": "The relaxation took 9 DFT points, and left a largest force of 0.021 eV/Å. A single point with spin ended with moments of up to 0.41 µB, on Ir, and an energy 0.007 eV a cell lower. A finer k-mesh moves PBEsol's barriers by up to 0.004 eV (0.1% of its gap), and the voltage across the film from -0.421 to -0.420 V (by 0%). Spin moves r²SCAN+rVV10's barriers by up to 0.012 eV (0.4% of its gap), and the voltage across the film from -0.468 to -0.478 V (by 2%).", "doubts": ["The electrode is strained by up to 5.9%.", "Some of these results are doubtful; see the notes after them."], "the_film's_bulk": {"lattice": "stress-free", "atoms_in_its_cell": 10, "that_cell's_r²SCAN+rVV10_edges_A": [5.64, 5.64, 4.257], "angles_deg": [90.0, 90.0, 90.0], "gaps_eV": {"r²SCAN+rVV10": 2.8, "PBEsol": 2.39, "LDA": 2.34, "RPBE": 2.49, "TASK": 3.41, "HSE06": 3.51}, "the_polar_phase's_r²SCAN+rVV10_polarisation_across_the_film_uC_per_cm2": 84.5, "its_PBEsol_optical_permittivity": 6.25}, "the_electrodes": {"crystal": "rutile IrO₂", "face": "O-ended IrO₂(101)", "r²SCAN+rVV10_bulk_a_b_c_A": [4.493, 4.493, 3.176], "principal_strains_to_fit_the_film_percent": [2.5, -5.9], "atomic_planes": 12, "atoms_in_its_first_plane": {"O": 8}}, "on_switching": {"about": "The downward state is the upward one inverted. Each polarity has its own lowest interfaces, so these include any change in their bonding or registry, which a real electrode may not follow. The effective screening length is ε₀ times the barrier's change over the displacement field's, and is negative where that bonding outweighs the imperfect screening.", "either_electrode": {"electron_barrier_with_the_polarisation_pointing_away_less_towards_it_eV": {"r²SCAN+rVV10": 0.47, "PBEsol": 0.42, "LDA": 0.42, "RPBE": 0.44, "TASK": 0.6, "the_methods_agree_in_sign": "yes", "PBEsol_on_a_finer_k-mesh": 0.42, "r²SCAN+rVV10_with_spin": 0.48}, "r²SCAN+rVV10_effective_screening_length_A": 0.026}}, "polarised_upwards": {"outcome": "It stays polar, with 95% of the bulk's polarisation across its middle.", "between_the_outermost_cation_planes_A": 21.33, "barriers_at_the_bottom_and_top_eV": {"HSE06's edges on r²SCAN+rVV10's line-up": {"for_electrons": [2.05, 1.58], "for_holes": [1.46, 1.93]}, "r²SCAN+rVV10": {"for_electrons": [1.75, 1.28], "for_holes": [1.06, 1.53]}, "PBEsol": {"for_electrons": [1.44, 1.01], "for_holes": [0.96, 1.38]}, "LDA": {"for_electrons": [1.39, 0.97], "for_holes": [0.95, 1.37]}, "RPBE": {"for_electrons": [1.5, 1.05], "for_holes": [0.99, 1.44]}, "TASK": {"for_electrons": [2.17, 1.57], "for_holes": [1.24, 1.84]}, "PBEsol_on_a_finer_k-mesh": {"for_electrons": [1.44, 1.02], "for_holes": [0.96, 1.38]}, "r²SCAN+rVV10_with_spin": {"for_electrons": [1.76, 1.28], "for_holes": [1.05, 1.52]}}, "upward_field_in_the_film_MV_per_cm": {"r²SCAN+rVV10": -2.2, "PBEsol": -2.0, "LDA": -2.0, "RPBE": -2.1, "TASK": -2.8}, "r²SCAN+rVV10_in_the_middle": {"upward_polarisation_of_its_structure_at_no_field_uC_per_cm2": 80.1, "upward_displacement_field_uC_per_cm2": 78.9, "strain_across_the_film_percent": -0.5}, "r²SCAN+rVV10_cation_planes_from_the_bottom": {"height_A": [0.0, 2.01, 4.32, 6.25, 8.57, 10.48, 12.8, 14.71, 17.04, 18.95, 21.33], "cations'_offset_above_their_layer's_anions_A": [0.57, 0.32, 0.46, 0.34, 0.45, 0.34, 0.45, 0.34, 0.45, 0.34, 0.51], "that_offset_in_the_bulk_A": [0.48, 0.36, 0.48, 0.36, 0.48, 0.36, 0.48, 0.36, 0.48, 0.36, 0.48], "states_at_the_Fermi_level_per_eV_and_cation": [0.2, 0.016, 0.0037, 0.00049, 0.00013, 2.6e-05, 6.1e-05, 0.00044, 0.0024, 0.01, 0.12], "cations'_mean_Bader_charge_e": [1.55, 2.43, 1.41, 2.45, 1.4, 2.46, 1.4, 2.46, 1.4, 2.45, 1.28]}, "r²SCAN+rVV10_interfaces": {"bottom": {"outermost_cations_to_the_electrode's_first_plane_A": 1.77, "that_plane's_buckling_A": 0.29, "outermost_non-metals'_heights_beyond_those_cations_A": {"O": [0.33, 0.37, 0.51, 0.53, 0.77, 0.88]}, "contacts_from_the_film_to_the_electrode": [{"pair": "O–Ir", "per_nm2": 6.3, "shortest_and_mean_A": [1.97, 2.02]}, {"pair": "Pb–O", "per_nm2": 7.3, "shortest_and_mean_A": [2.37, 2.46]}, {"pair": "Pb–Ir", "per_nm2": 9.4, "shortest_and_mean_A": [2.83, 3.2]}], "the_film_is_reconstructed_here": "Its atoms under the outermost cations lie up to 0.6 Å from the bulk's sites.", "this_face_has_reacted": "The electrode took 1 of the film's O in each cell, against 6 of its cations in a plane.", "Bader_charge_of_the_electrode's_nearer_half_e_per_nm2": -0.33, "outermost_non-metals'_mean_Bader_charges_e": {"O": -1.04}, "search": "PET-MAD relaxed 192 structures, and DFT tried 4. In J/m² over the chosen one they had 0.00, 0.00, 0.17, 0.20 in r²SCAN+rVV10, roughly, and 0.00, 0.04, 0.04, 0.06 on PET-MAD."}, "top": {"outermost_cations_to_the_electrode's_first_plane_A": 1.71, "that_plane's_buckling_A": 0.36, "outermost_non-metals'_heights_beyond_those_cations_A": {"O": [-0.77, -0.68, -0.59, -0.48, -0.48, -0.07]}, "contacts_from_the_film_to_the_electrode": [{"pair": "Pb–O", "per_nm2": 8.4, "shortest_and_mean_A": [2.3, 2.4]}, {"pair": "O–Ir", "per_nm2": 1.0, "shortest_and_mean_A": [2.45, 2.45]}, {"pair": "Pb–Ir", "per_nm2": 7.3, "shortest_and_mean_A": [2.74, 3.08]}], "Bader_charge_of_the_electrode's_nearer_half_e_per_nm2": -2.9, "outermost_non-metals'_mean_Bader_charges_e": {"O": -1.19}, "search": "PET-MAD relaxed 192 structures, and DFT tried 4. In J/m² over the chosen one they had 0.07, 0.02, 0.00, 0.06 in r²SCAN+rVV10, roughly, and -0.02, -0.01, 0.00, 0.04 on PET-MAD."}}, "r²SCAN+rVV10_structure": {"formula": "O160Pb36Ti15Zr15Ir32", "cell_A": [[5.64, 0.0, 0.0], [0.0, 16.919, 0.0], [2.626, 5.999, 34.419]], "only_these_atoms_are_printed": "those from 0.7 Å inside the outermost cations' planes to 3.7 Å outside", "atoms_x_y_z_A": "O 1.94 0.42 -3.66; O 4.76 13.66 -3.65; O 4.76 0.69 -3.60; O 1.94 13.39 -3.59; O 1.94 4.54 -3.21; O 4.76 9.54 -3.19; O 1.94 9.06 -3.13; O 4.75 5.00 -3.12; Ir 0.43 16.41 -2.77; Ir 3.25 14.59 -2.76; Ir 0.39 12.59 -2.65; Ir 3.22 1.49 -2.64; Ir 0.36 3.57 -2.44; Ir 3.18 10.53 -2.41; Ir 0.30 8.18 -2.36; Ir 3.12 5.91 -2.32; O 4.61 15.57 -1.90; O 1.78 15.45 -1.90; O 1.59 2.21 -1.84; O 4.42 11.87 -1.83; O 1.63 11.47 -1.75; O 4.48 2.59 -1.71; O 1.50 6.82 -1.61; O 4.34 7.26 -1.60; O 0.39 13.47 -0.88; O 3.20 0.62 -0.77; O 0.54 4.00 -0.53; O 0.40 8.86 -0.51; O 3.21 5.31 -0.37; O 3.28 10.32 -0.33; Pb 5.44 0.42 -0.15; Pb 2.55 13.78 -0.14; Pb 2.65 8.27 0.06; Pb 2.75 3.02 0.07; Pb 5.49 5.94 0.08; Pb 5.60 11.08 0.08; O 5.55 14.10 20.66; O 2.55 10.98 20.75; O 3.34 16.84 20.85; O 0.21 8.80 20.86; Pb 2.72 2.85 21.04; Pb 0.30 11.25 21.04; Pb 3.29 14.48 21.10; O 2.82 5.17 21.26; Pb 2.75 8.60 21.53; Pb 5.61 5.34 21.61; Pb 5.45 0.64 21.68; O 4.26 6.78 22.87; O 1.37 6.99 22.87; O 1.43 2.40 22.91; O 4.20 2.13 22.92; O 4.23 10.93 23.13; O 1.30 11.26 23.20; O 1.40 15.09 23.20; O 4.16 14.72 23.22; Ir 2.73 5.74 23.64; Ir 5.54 3.50 23.66; Ir 2.67 10.02 23.87; Ir 5.54 7.90 23.87; Ir 2.69 1.24 23.93; Ir 5.51 15.95 23.99; Ir 2.61 14.01 24.20; Ir 5.42 11.96 24.21; O 1.15 4.77 24.48; O 3.97 4.38 24.49; O 3.95 8.79 24.72; O 1.12 0.35 24.79; O 1.15 9.12 24.80; O 3.93 16.91 24.82"}}, "notes_on_the_results": {"doubts": ["In this stack, the bottom face reacted in the search and isn't abrupt, as the electrode took 1 of the film's O in each cell, against 6 of its cations in a plane."]}, "run_times": ["r²SCAN+rVV10 relaxation of the film's bulk crystal in VASP (10 atoms): 1,257 s on 32 vCPUs (AMD EPYC).", "r²SCAN+rVV10, PBEsol, LDA, RPBE, TASK band edges of the film's bulk crystal in VASP (10 atoms): 85 s on 32 vCPUs (Intel Xeon).", "r²SCAN+rVV10, HSE06 band edges of the film's bulk crystal in VASP (10 atoms): 693 s on 32 vCPUs (Intel Xeon).", "r²SCAN+rVV10 Berry phases and PBEsol optical permittivity of the film's bulk crystal in VASP (10 atoms): 936 s on 32 vCPUs (AMD EPYC).", "r²SCAN+rVV10 relaxation of an electrode's bulk crystal in VASP (6 atoms): 997 s on 16 vCPUs (AMD EPYC).", "search for an interface's structure with the learned potential PET-MAD, 2 runs (198 atoms): 1,342 to 1,647 s each on 32 vCPUs (AMD EPYC).", "first relaxation of a capacitor with the learned potential PET-MAD, 8 runs (228 to 258 atoms): 26 to 83 s each on 8 vCPUs (AMD EPYC, Intel Xeon).", "r²SCAN+rVV10 relaxation of a capacitor in VASP, with steps from PET-MAD, 9 runs (228 to 258 atoms): 5,320 to 16,782 s each on 32 vCPUs (AMD EPYC, Intel Xeon).", "r²SCAN+rVV10 single point of a capacitor in VASP, with Bader charges by critic2 (258 atoms): 3,857 s on 32 vCPUs (AMD EPYC).", "PBEsol, LDA, RPBE single points of a capacitor in VASP (258 atoms): 4,247 s on 32 vCPUs (AMD EPYC).", "PBEsol single point of a capacitor in VASP (258 atoms): 4,998 s on 32 vCPUs (AMD EPYC).", "r²SCAN+rVV10 single point of a capacitor with spin in VASP (258 atoms): 11,577 s on 32 vCPUs (AMD EPYC).", "TASK single point of a capacitor in VASP (258 atoms): 4,253 s on 32 vCPUs (AMD EPYC).", "r²SCAN+rVV10 band edges and Berry phase of a crystal that repeats the film's middle in VASP (10 atoms): 100 s on 32 vCPUs (Intel Xeon)."]}